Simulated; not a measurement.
{"formula": "AgVO3", "space_group": "Cmcm", "property": "spin–orbit splittings at the band edges", "method": {"name": "r²SCAN with spin–orbit coupling", "program": "dft", "known_error": "In our tests on 11 semiconductors with no atom heavier than tellurium, r²SCAN's split-off energies were typically 5% under the measured ones (in Carrier and Wei, arXiv:cond-mat/0403409), while its gaps are usually too narrow, and its spin splittings have had only one test against measurement (Sakano et al., arXiv:1205.3005)."}, "notes": ["The bands, and so the gap, were made self-consistent with spin–orbit coupling, with no atom moved.", "The crystal has an inversion, which with time reversal keeps every level twofold, so no band's spins are split.", "The remaining notes are on the crystal's structure and ground state.", "r²SCAN puts Cu's and Ag's filled d levels too high, so such a compound's gap is typically 0.8 to 1.5 eV too narrow, and can close."], "structure": {"cell": {"a": 5.675, "b": 11.336, "c": 5.159}, "sites": [["Ag", "4c", 0, 0.1128, 0.25], ["V", "4c", 0, 0.4477, 0.25], ["O", "4c", 0, 0.3049, 0.25], ["O", "8e", 0.2879, 0, 0]], "relaxed_in": "r²SCAN", "starting_structure": "a calculated one from the Open Quantum Materials Database"}, "values": {"r²SCAN_gap_without_the_coupling_eV": 1.16, "r²SCAN_gap_with_the_coupling_eV": 1.14, "valence_top_at": "Γ", "conduction_bottom_at": "Γ", "valence_spin_splitting_meV": 0, "valence_spin_splitting_coefficient_α_eV_Å": 0, "conduction_spin_splitting_meV": 0, "conduction_spin_splitting_coefficient_α_eV_Å": 0}, "ground_state": {"method": "r²SCAN", "program": "dft", "energy_above_hull_meV_per_atom": 61, "magnetic_order": "none"}, "notes_on_the_results": {"notes": ["Without the coupling, neither edge is a threefold level that lies clear of the other bands, so no split-off energy is given.", "The remaining notes are on the crystal's structure and ground state.", "The crystal's relaxation began in space group Cmc2_1 with 10 atoms in the primitive cell, and ended within 0.03 Å of the higher symmetry of space group Cmcm.", "The crystal lies 61 meV per atom above another structure of this formula, one from the Materials Project in space group Cm."]}, "run_times": {"this_property": ["r²SCAN+SOC single point with band energies (10 atoms, 48 k-points, with a search for the band edges over many further k-points): 19 s on 16 vCPUs (Intel Xeon)."]}}